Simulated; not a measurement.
{"formula": "Co3Ru", "space_group": "I4/mmm", "property": "optical response and colour of a metal", "method": {"name": "r²SCAN", "program": "dft", "known_error": "In our tests on 21 metals, its reflectance near 633 nm missed the measured one by 4 percentage points in the median, but by 19 to 28 in copper, TiN and AuAl₂, and in an earlier test by 38 in VN."}, "notes": ["The spectrum is that of independent particles, without local fields or spin–orbit coupling. The free electrons' damping isn't calculated, but taken as 0.1 eV. The transitions between bands are smeared by 0.1 eV, and their lifetimes, which would smooth peaks and dips, are left out.", "A reflectance is a flat surface's at normal incidence, and the colour is that of its mirror reflection in daylight. They and ε are means over polarisations. The film is free-standing and has that mean ε, and the sunlight is AM1.5G. The sphere is far smaller than the wavelength, and a value for a range is a mean over photon energy. The dip is the lowest clear local minimum from 390 to 750 nm, and its place is only rough.", "These are the figures of the magnetic order that is given, and can change much with that order. The plasma energy and colour can be far off if the moments are false.", "The lowest plasmon is taken as the first energy at which ε₁ rises through zero with an ε₂ under 2, or under 5 if that zero is sharp. The strongest peak of energy loss can lie far higher. Over 8 eV ε₁ often grazes zero, so the plasmon can be many eV wide, and another zero could have counted. Its energy hasn't been tested against measurement.", "The remaining notes are on the crystal's structure and ground state.", "r²SCAN puts the magnetic metals Cr, Fe and Co too low in energy beside many of their compounds, so one that has been made can seem unstable, most of all where that element is among its competing phases.", "r²SCAN can give a metal moments that are too large, or that the real one lacks, and can choose the wrong order."], "caution": "The crystal's structure or ground state is in some doubt; see the notes after the results.", "structure": {"cell": {"a": 3.637, "c": 7.188}, "sites": [["Co", "2a", 0, 0, 0], ["Co", "4d", 0, 0.5, 0.25], ["Ru", "2b", 0, 0, 0.5]], "relaxed_in": "r²SCAN", "starting_structure": "a calculated one from the Open Quantum Materials Database"}, "values": {"unscreened_plasma_energy_of_free_electrons_eV": 5.3, "least_unscreened_plasma_energy_over_polarisations_eV": 4.78, "polarisation_of_plasmon_and_onset": "across c", "lowest_plasmon_eV": 21.79, "interband_onset_eV": null, "reflectance_percent": {"450 nm": 58, "550 nm": 63, "633 nm": 63, "650 nm": 63}, "permittivity_at_633_nm": {"ε1": -4.0, "ε2": 31}, "dip_in_reflectance": {"wavelength_nm": 440, "reflectance_percent": 58}, "interband_ε2": {"0.5 eV": 69, "0.75 eV": 49, "1 eV": 42, "1.25 eV": 35, "1.5 eV": 32, "2 eV": 31, "3 eV": 23, "5 eV": 5.8}, "plasmonic_quality_−ε1/ε2_at_633_nm": 0.13, "colour_CIELAB": {"L*": 83, "a*": -1, "b*": 4, "C*": 4}, "sunlight_absorbed_by_an_opaque_piece_percent": 34, "daylight_through_a_10_nm_film_percent": 15, "width_of_hyperbolic_range_eV": 0.0, "absorption_of_a_small_sphere_in_water_um2_per_um3": {"400 to 700 nm": 11, "700 to 1350 nm": 3.9}, "mean_interband_ε2_from_800_to_2500_nm": 43}, "ground_state": {"method": "r²SCAN", "program": "dft", "energy_above_hull_meV_per_atom": 139, "magnetic_order": "ferromagnetic"}, "notes_on_the_results": {"notes": ["The free electrons' plasma energy is 5.30 eV (5.5 across c and 4.8 along c). The plasmon is given for light polarised across c, where the crystal conducts best. That polarisation's ε₁ first rises through zero at 9.19 eV, but with an ε₂ of 2.4 that is too damped to count as a plasmon. With such a loss a zero counts only if its width is under a fifth of its energy, and this one's width is 4.16 eV. The lowest zero that is sharp, or has little loss, is the plasmon at 21.79 eV.", "For light polarised across c, the ε₂ of the transitions between bands is already over 1 at 0.3 eV, the lowest energy that is looked at, so no onset is given. A clear window, in which it stays under 1 just above the plasmon, is looked for only where the plasmon lies under 5 eV.", "The absorption of a small sphere of it in water has no strong, clear peak between 0.5 and 5 eV, but rises to 78 μm² per μm³ by 5 eV. The sphere's plasmon needs ε₁ near −3.5 and a small ε₂.", "From 1.31 eV to 1.86 eV, ε₁ is negative for one polarisation and positive for another. But to count as hyperbolic it has to be larger in size than ε₂ in both, and no such range is 0.05 eV wide. Within that stretch it comes nearest at 1.53 eV, where ε is −3.8 + 32i across c and 3.9 + 33i along c.", "The remaining notes are on the crystal's structure and ground state.", "Learned potentials relaxed some other structures of this formula and put them higher, and DFT didn't calculate them, so one may still be lower.", "The ground state leaves out spin–orbit coupling, which is strong on Ru, and can change or remove the moments, and with them the order and any gap."]}, "run_times": {"this_property": ["r²SCAN single point with independent-particle optics (4 atoms, 4,500 k-points, 37 empty bands, spin-polarised): 28 min on 4 vCPUs (AMD EPYC)."]}}